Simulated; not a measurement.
{"material": "amorphous Co₈₈P₁₂", "nominal_atomic_percent": {"Co": 88.0, "P": 12.0}, "how_its_cells_were_made": "The learned potential PET-OMat-S 1.0 cooled 4 melts of about 100 atoms (starting temperature 1600 to 1800 K) at 18 to 20 K/ps, with its pressure corrected to DFT's, to 45% of their starting temperature, and then to 300 K in a few ps. VASP, in r²SCAN at one k-point, with collinear spin from a ferromagnetic start, then relaxed each glass's atoms and volume at 0 K. So fast a quench leaves more disorder than a real glass has, and the composition may really crystallise or unmix.", "cell": "Number 3 of 4. One cell's values scatter about the glass's.", "atoms_in_the_cell": {"Co": 88, "P": 12}, "structure": {"method": "A learned potential's quench, relaxed in r²SCAN by VASP.", "cubic_cell_side_angstrom": 10.296, "positions_angstrom": {"Co": [[5.75, 5.86, 5.61], [8.33, 6.27, 9.23], [0.57, 3.32, 7.5], [2.29, 4.81, 8.91], [6.22, 3.21, 4.35], [1.68, 5.2, 4.16], [6.19, 1.74, 8.44], [5.66, 0.07, 0.16], [9.74, 9.66, 3.1], [7.24, 0.09, 6.7], [4.05, 3.93, 4.97], [5.84, 9.16, 8.1], [0.36, 8.54, 7.32], [1.96, 0.48, 10.29], [5.62, 5.35, 3.28], [9.47, 0.5, 7.14], [4.86, 7.07, 1.47], [5.02, 9.83, 5.66], [0.61, 6.5, 9.7], [8.99, 7.59, 2.34], [6.39, 1.26, 2.4], [8.26, 4.65, 7.42], [8.79, 0.63, 4.82], [2.69, 1.18, 5.43], [10.02, 0.06, 0.87], [2.53, 2.61, 3.22], [8.24, 8.31, 7.84], [3.63, 6.25, 4.84], [4.68, 3.15, 2.6], [3.79, 1.1, 1.43], [10.06, 1.79, 9.43], [5.52, 2.46, 0.43], [5.97, 3.97, 7.04], [9.97, 4.27, 5.5], [1.15, 4.47, 0.85], [1.59, 0.96, 7.75], [4.24, 7.41, 9.17], [3.27, 5.15, 2.45], [7.21, 6.03, 1.37], [1.75, 8.56, 9.42], [2.68, 6.48, 0.51], [1.84, 5.15, 6.52], [0.3, 3.64, 3.05], [3.15, 9.09, 4.56], [4.79, 9.5, 2.6], [0.23, 1.96, 5.58], [2.13, 10.23, 2.75], [6.8, 8.16, 10.06], [9.0, 8.64, 5.46], [7.85, 2.44, 6.3], [2.66, 9.26, 6.92], [4.33, 7.7, 6.58], [0.82, 9.9, 5.26], [9.24, 3.47, 1.03], [3.18, 3.09, 7.22], [3.78, 1.81, 9.25], [7.44, 6.91, 4.03], [8.85, 1.5, 2.29], [7.81, 9.75, 1.38], [2.86, 7.52, 2.86], [4.04, 5.44, 7.23], [7.71, 4.76, 5.08], [7.1, 3.59, 2.04], [6.35, 6.54, 7.8], [2.27, 6.98, 7.88], [1.67, 7.41, 5.57], [8.59, 2.88, 4.05], [9.83, 4.37, 9.27], [3.16, 3.33, 0.75], [7.69, 1.75, 0.29], [1.02, 8.42, 1.37], [5.24, 1.98, 6.14], [6.61, 8.15, 5.97], [9.32, 8.29, 10.11], [5.17, 7.74, 4.03], [9.87, 6.47, 4.66], [7.11, 4.11, 9.69], [10.19, 6.17, 7.38], [3.79, 9.75, 9.05], [7.95, 10.25, 9.17], [5.1, 4.73, 0.99], [4.39, 1.14, 3.84], [8.75, 5.09, 2.96], [0.73, 6.19, 2.27], [7.16, 9.43, 3.82], [3.38, 8.87, 0.86], [0.98, 2.08, 1.41], [4.69, 4.06, 9.03]], "P": [[3.91, 0.8, 7.29], [0.04, 9.95, 9.01], [8.33, 2.61, 8.45], [6.61, 1.06, 4.7], [9.34, 5.8, 0.86], [0.46, 1.28, 3.48], [0.79, 8.08, 3.65], [6.71, 8.03, 2.17], [5.95, 6.09, 9.84], [1.9, 3.3, 5.33], [8.25, 6.6, 6.3], [1.71, 2.71, 9.44]]}}, "density": {"method": "The volume that VASP's r²SCAN gave after the learned potential's quench.", "known_error": "Against 31 measured amorphous metals it was 3% high on average, and its root-mean-square error in a change was 9%.", "g_per_cm3": 8.46}}